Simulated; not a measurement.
{"formula": "C21H36O8", "space_group": "P1", "property": "spin–orbit splittings at the band edges", "method": {"name": "r²SCAN with spin–orbit coupling", "program": "dft", "known_error": "In our tests on 11 semiconductors with no atom heavier than tellurium, r²SCAN's split-off energies were typically 5% under the measured ones (in Carrier and Wei, arXiv:cond-mat/0403409), while its gaps are usually too narrow, and its spin splittings have had only one test against measurement (Sakano et al., arXiv:1205.3005)."}, "notes": ["The bands, and so the gap, were made self-consistent with spin–orbit coupling, with no atom moved.", "Coordinates of k are in the reciprocal axes of the conventional cell.", "The remaining notes are on the crystal's structure and ground state.", "In a crystal of molecules, the gap in r²SCAN+rVV10 was typically 35 to 45% narrower than by G₀W₀ in our tests."], "values": {"r²SCAN_gap_without_the_coupling_eV": 5.09, "r²SCAN_gap_with_the_coupling_eV": 5.09, "valence_top_at": "Γ", "conduction_bottom_at": "near k = (0.5, 0.17, −0.33)", "valence_spin_splitting_meV": 0, "valence_spin_splitting_coefficient_α_eV_Å": "under 0.05", "conduction_spin_splitting_meV": 0}, "structure": {"cell": {"a": 6.306, "b": 8.184, "c": 10.622, "alpha": 107.97, "beta": 95.55, "gamma": 93.09}, "sites": [["C", "1a", 0, 0, 0], ["C", "1a", 0.0022, 0.7631, 0.1106], ["C", "1a", 0.0445, 0.2588, 0.2679], ["C", "1a", 0.079, 0.3112, 0.1459], ["C", "1a", 0.0915, 0.5242, 0.4454], ["C", "1a", 0.0994, 0.0753, 0.2577], ["C", "1a", 0.2228, 0.98, 0.9533], ["C", "1a", 0.2414, 0.6365, 0.5615], ["C", "1a", 0.34, 0.0595, 0.2701], ["C", "1a", 0.4558, 0.4969, 0.9349], ["C", "1a", 0.5991, 0.6219, 0.1753], ["C", "1a", 0.6061, 0.6407, 0.0369], ["C", "1a", 0.6753, 0.3466, 0.5617], ["C", "1a", 0.6943, 0.9543, 0.7017], ["C", "1a", 0.7236, 0.9297, 0.5601], ["C", "1a", 0.8133, 0.4365, 0.6886], ["C", "1a", 0.8352, 0.8763, 0.891], ["C", "1a", 0.838, 0.6412, 0.0006], ["C", "1a", 0.8725, 0.6892, 0.8752], ["C", "1a", 0.9462, 0.187, 0.0222], ["C", "1a", 0.9718, 0.9526, 0.1284], ["H", "1a", 0.0374, 0.6685, 0.8556], ["H", "1a", 0.0332, 0.4423, 0.1624], ["H", "1a", 0.1142, 0.067, 0.443], ["H", "1a", 0.1624, 0.7346, 0.0836], ["H", "1a", 0.1553, 0.2233, 0.6641], ["H", "1a", 0.1653, 0.7503, 0.6131], ["H", "1a", 0.213, -0.0293, 0.8485], ["H", "1a", 0.2492, 0.315, 0.1339], ["H", "1a", 0.2927, 0.8656, 0.9644], ["H", "1a", 0.3862, 0.6755, 0.5255], ["H", "1a", 0.3354, 0.0908, 0.0066], ["H", "1a", 0.3342, 0.0965, 0.6696], ["H", "1a", 0.3012, 0.4859, 0.9714], ["H", "1a", 0.3727, 0.9253, 0.2525], ["H", "1a", 0.2899, 0.565, 0.6293], ["H", "1a", 0.4209, 0.1093, 0.2017], ["H", "1a", 0.4093, 0.1334, 0.3709], ["H", "1a", 0.4334, 0.6134, 0.1966], ["H", "1a", 0.4255, 0.5183, 0.8388], ["H", "1a", 0.5227, 0.372, 0.9179], ["H", "1a", 0.6268, 0.4378, 0.5108], ["H", "1a", 0.5452, 0.7647, 0.0399], ["H", "1a", 0.5852, 0.966, 0.509], ["H", "1a", 0.5302, 0.2871, 0.5844], ["H", "1a", 0.6678, 0.5042, 0.1814], ["H", "1a", 0.6866, 0.7296, 0.2545], ["H", "1a", 0.6731, 0.9036, 0.9137], ["H", "1a", 0.8664, 0.0084, 0.5563], ["H", "1a", 0.7605, 0.2474, 0.4979], ["H", "1a", 0.7756, 0.1952, 0.0337], ["H", "1a", 0.8042, 0.9712, 0.146], ["H", "1a", 0.7551, 0.7966, 0.5105], ["H", "1a", 0.8838, 0.5093, 0.9825], ["H", "1a", 0.8766, 0.2666, 0.2856], ["H", "1a", 0.9724, 0.2245, 0.934], ["H", "1a", 0.9928, 0.7392, 0.2054], ["O", "1a", 0.0123, 0.0287, 0.3621], ["O", "1a", 0.1736, 0.3759, 0.3846], ["O", "1a", 0.24, 0.1386, 0.6103], ["O", "1a", 0.5444, 1.0167, 0.7579], ["O", "1a", 0.739, 0.5847, 0.7559], ["O", "1a", 0.8573, 0.8982, 0.7629], ["O", "1a", 0.9176, 0.5606, 0.4087], ["O", "1a", 0.9746, 0.3848, 0.7306]], "relaxed_in": "r²SCAN+rVV10", "starting_structure": "a measured one from the Crystallography Open Database"}, "ground_state": {"method": "r²SCAN+rVV10", "program": "dft", "energy_above_hull_meV_per_atom": 114, "magnetic_order": "none"}, "notes_on_the_results": {"notes": ["Without the coupling, neither edge is a threefold level that lies clear of the other bands, so no split-off energy is given.", "Spins at the valence edge: the band's two branches lie within 1 meV of each other. Near Γ they have no splitting that is linear in k, or one with a coefficient under 0.05 eV Å.", "Spins at the conduction edge: the band's two branches lie within 1 meV of each other. The edge lies 0.195 Å⁻¹ from the zone-boundary point k = (0.5, 0, −0.5), where time reversal makes them meet, and 1.9 meV lower than the band there. That is more than the splitting, so the edge has been moved by something else, and no linear coefficient describes it.", "The remaining notes are on the crystal's structure and ground state.", "Its volume ends 8% smaller than in the measured structure from which it began. The calculation leaves out thermal and zero-point expansion."]}, "run_times": {"this_property": ["r²SCAN single point, 2 runs (65 atoms): 10 s (24 k-points) and 28 s (90 k-points) on 16 vCPUs (AMD EPYC).", "r²SCAN single point with band energies, 2 runs (65 atoms, 24 k-points): 24 s (bands at 45 k-points) and 62 s (bands at 110 k-points) on 16 vCPUs (AMD EPYC).", "r²SCAN+SOC single point with band energies (65 atoms, 24 k-points, with a search for the band edges over many further k-points): 2.1 min on 16 vCPUs (AMD EPYC).", "Together these used 66 vCPU-minutes."]}}